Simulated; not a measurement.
{"formula": "Sr2FeMoO6", "space_group": "I4/m", "property": "surface energy and work function", "of": {"face": "(0 0 1)", "termination": "half a plane of Sr2O2, with FeMoO4 at 1.96 Å beneath it as cut"}, "method": {"name": "r²SCAN on a slab", "program": "dft", "known_error": "In our r²SCAN tests on four faces of Fe and Ni, work functions were 0.25 to 1.0 eV too low, and Fe's mean surface energy matched measurement; other magnets' are untested."}, "notes": ["The slab was started in the crystal's magnetic order, and no other was tried at the face.", "The surface stress is rough: in our test on one face of a metal, it went from 0.8 to 1.9 N/m with the mesh and the thickness.", "The moments are sizes, for each element's outermost atoms, however deep those lie. Each is within a sphere whose radius is about 0.4 of its atom's shortest bond, so a change in that bond at the face changes the value by that alone.", "The cut leaves half of one plane on each side, and a face that ends in a whole plane can have very different values.", "The cut breaks 38.9 Sr–O (2.63 to 2.96 Å) and 6.5 Fe–O (2.03 Å) bonds per nm², for the two new faces together.", "In r²SCAN+U (U = 2.5 eV on Fe and 2.7 eV on Mo) the crystal has a gap of 0.30 eV. Here it's relaxed and cut without the U, which our slabs keep only for closed shells, or for magnets with a clear gap. The slab's d or f electrons may still have settled in other orbitals than the crystal's, which isn't checked directly.", "The slab's atoms weren't shaken in DFT, so any distortion that orders the orbitals at the face may have been missed. In our tests with a U on six faces whose ions have a choice of orbitals, shaking lowered two surface energies, by 12 and 23%.", "The slab is bare and stoichiometric. A learned potential (PET-OMat) chose its cut and starting positions, from which r²SCAN relaxed it. A reconstruction may have been missed, and no other thickness was tried.", "The remaining notes are on the crystal's structure and ground state.", "Without a U, r²SCAN can turn an insulating oxide or halide with moments into a metal.", "r²SCAN can give a metal moments that are too large, or that the real one lacks, and can choose the wrong order."], "caution": "The crystal's structure or ground state is in some doubt; see the notes after the results.", "values": {"surface_energy_J_per_m2": 1.21, "work_function_eV": 2.1, "tensile_surface_stress_averaged_over_directions_N_per_m": 0.0, "outer_atoms_move_out_from_slab_middle_A": {"O": -0.01, "Sr": -0.42}, "moment_within_spheres_of_topmost_atoms_μB": {"Fe": 3.45}, "their_moment_within_spheres_in_the_crystal_μB": {"Fe": 3.73}}, "structure": {"cell": {"a": 5.557, "c": 7.935}, "sites": [["Sr", "4d", 0, 0.5, 0.25], ["Fe", "2a", 0, 0, 0], ["Mo", "2b", 0, 0, 0.5], ["O", "4e", 0, 0, 0.2554], ["O", "8h", 0.2254, 0.2851, 0]], "relaxed_in": "r²SCAN", "starting_structure": "a calculated one from the Materials Project", "slab": {"atoms": 60, "thickness_A": 11.9, "surface_cell": {"a": 7.86, "b": 7.86, "gamma": 90.0}}}, "ground_state": {"method": "r²SCAN", "program": "dft", "energy_above_hull_meV_per_atom": 0, "magnetic_order": "ferrimagnetic"}, "notes_on_the_results": {"notes": ["Another cut of this face gives 1.22 J/m², as the mean of its two sides.", "The remaining notes are on the crystal's structure and ground state.", "The Fe ions lie on a symmetry axis and, by a rough count from the net moment, may have their d level partly filled. Uniform strains that split it led to no clearly lower state, but no run started from a Jahn–Teller distortion that alternates from ion to ion. So r²SCAN could have missed a gap that needs such a distortion, or an order of the orbitals or charges."]}, "run_times": {"this_property": ["The learned potential PET-OMat, first guess at the structure, which DFT may not use (10 atoms): 13 s on 4 vCPUs (AMD EPYC).", "The learned potential PET-OMat, screening and relaxations of candidate slabs, 3 runs (at most 96 atoms): from 99 s (1 face) to 4.9 min (12 faces) on 16 vCPUs, summing to 8.7 min.", "r²SCAN relaxation in a fixed cell, 5 runs (spin-polarised, cell with vacuum): from 70 s (30 atoms, 49 k-points, 8 steps) to 3.1 min (60 atoms, 28 k-points, 7 steps) on 16 vCPUs (AMD EPYC), summing to 11 min.", "r²SCAN single point, 10 runs (spin-polarised): from 64 s (10 atoms, 1,500 k-points) to 4.7 min (60 atoms, 60 k-points, cell with vacuum) on 16 vCPUs, summing to 21 min.", "Together these used 11 vCPU-hours.", "These runs were for 5 cuts of its faces together."]}}